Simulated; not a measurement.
{"formula": "KNa4Cu3Cl12", "space_group": "Im-3", "property": "orbital make-up of the electronic states", "method": {"name": "r²SCAN, with Löwdin's projections of the states", "program": "our DFT code", "known_error": "In our tests on 61 crystals, our DFT code and VASP agreed within 0.05 eV on a centre and 1 point on a share nine times in ten, but another choice of orbitals often changes a share by 10 to 60% of itself, and typically moves a centre by 0.1 eV, or by 0.3 for an early metal's d and 0.7 for a metal's p."}, "notes": ["Our DFT code projects the states on free atoms' orbitals, made orthogonal by Löwdin's method, and our own script averages over energy, so counts and shares are approximate.", "A shell's centre is the mean energy of the middle 80% of its filled states, over all its element's atoms, and its marks are the means around their 10% and 90% points. Its count includes its share of the bonds, so a formally empty shell has one too.", "Energies are from the Fermi level, and states are counted down to −12 eV, or −17 for K 3p and Cl 3p. A shell may have gaps between its marks, so its centre is a mean and needn't be a level. Weight in a distant band can pull a mark far out, and the centre too.", "Densities of states are of both spins, and are converged to about 5%, except beside narrow peaks and in dips. Those at the Fermi level are averaged over about 0.1 eV, so beside a steep edge they take in its tail.", "The empty d shell of K isn't projected on, though those of Ca, Sr and Ba are. So the other atoms' figures take in part of that weight, and can read up to about a fifth higher than they would beside one of those three.", "The rest of the states lies in shells that aren't named, such as most elements' outer s, or in no orbital, as between the atoms. Most metals' empty p shells aren't projected on, so their neighbours' counts and shares take in part of that weight.", "The remaining notes are on the crystal's structure and ground state.", "Without a U, r²SCAN can turn an insulating oxide or halide with moments into a metal.", "r²SCAN can give a metal moments that are too large, or that the real one lacks, and can choose the wrong order."], "caution": "The crystal's structure or ground state is in some doubt; see the notes after the results.", "values": {"filled_shells": {"K 3p": {"electrons_per_atom": 6.0, "centre_eV": -12.7, "lower_mark_eV": -12.7, "upper_mark_eV": -12.7}, "Cu 3d": {"electrons_per_atom": 9.3, "centre_eV": -2.47, "lower_mark_eV": -4.1, "upper_mark_eV": -1.2}, "Cl 3p": {"electrons_per_atom": 5.6, "centre_eV": -2.16, "lower_mark_eV": -4.0, "upper_mark_eV": -0.8}}, "states_at_the_fermi_level_per_eV_per_atom": 0.73, "mean_states_per_eV_per_atom_in_ranges_from_the_fermi_level": {"−1.5 to 0 eV": 1.06, "−0.3 to 0 eV": 0.33, "0 to 0.3 eV": 0.17, "0 to 1.5 eV": 0.13}, "shares_at_the_fermi_level_percent": {"Cl 3p": 71, "Cu 3d": 27, "the rest": 3}, "states_at_the_fermi_level_per_eV_per_atom_of_its_element": {"Cu 3d": 1.31, "Cl 3p": 0.87}}, "structure": {"cell": {"a": 9.829}, "sites": [["K", "2a", 0, 0, 0], ["Na", "8c", 0.25, 0.25, 0.25], ["Cu", "6b", 0, 0.5, 0.5], ["Cl", "24g", 0, 0.1586, 0.3354]], "relaxed_in": "r²SCAN", "starting_structure": "a calculated one from the Alexandria database"}, "ground_state": {"method": "r²SCAN", "program": "our DFT code", "energy_above_hull_meV_per_atom": 54, "magnetic_order": "ferromagnetic", "kind_of_order_is_decided_in_this_method": false}, "notes_on_the_results": {"notes": ["Within 1.5 eV of the Fermi level the density of states, per eV and atom and averaged over about 0.1 eV, is highest (2.45) at −1.45 eV. It stays above half of that from −1.83 to −0.98 eV, which reaches beyond those 1.5 eV. Within 1.5 eV of the Fermi level it is lowest (0.000) at the upper end of that range.", "The remaining notes are on the crystal's structure and ground state.", "The magnetic order is undecided, since the lowest states are too close to rank with confidence.", "The ground state's Fermi level lies less than 0.1 eV above a gap of about 0.5 eV, with 2 electrons between them for every 20 atoms, and less than 0.1 eV below a gap of about 0.9 eV, with 1 hole between them for every 20 atoms."]}, "run_times": {"this_property": ["Our DFT code, r²SCAN single point with density of states (20 atoms, 5×5×5 k-mesh, 10×10×10 k-mesh for the density of states, spin-polarised): 66 s on 16 vCPUs (Intel Xeon)."]}}